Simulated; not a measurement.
{"formula": "PuReB4", "space_group": "Pbam", "property": "Bader charges", "method": {"name": "r²SCAN, with Bader's analysis of the density", "program": "our DFT code", "known_error": "In our tests on over 100 crystals, our DFT code's and VASP's mean charges of an element differed by 0.01 e in the median, and by about 0.3 e at most, in perchlorates, where our DFT code's match a calculation with all the electrons."}, "notes": ["Sites are numbered by element in the order of the structure's list, and are given only where an element's atoms differ by 0.05 e or more.", "A Bader charge is not an oxidation state: in a salt it's usually smaller, and in an alloy it also counts how the atoms share the space.", "Our own script averages the atoms' charges, and gives any maximum of the density on a bond between two like atoms of a non-metal or metalloid to those atoms.", "Electrons between the atoms, as in an electride, count as an atom's unless the density has a maximum there.", "The values leave out spin–orbit coupling.", "The remaining notes are on the crystal's structure and ground state.", "A partly filled 5f shell has several states in r²SCAN, and a calculation can end in one that is up to 0.1 eV per atom above the lowest, with another gap and another ranking of the magnetic orders. In our tests, r²SCAN's volumes for metals with moments on plutonium ran from 6% too small to 10% too large.", "The ground state's moments on plutonium are the spins alone, without the orbital moments that spin–orbit coupling brings. The real moments on plutonium, and their order, may be quite different, and in many such metals they vanish.", "DFT can miss strong correlation in the 5f bands of plutonium, so the real states at the Fermi level may be quite different.", "r²SCAN can give a metal moments that are too large, or that the real one lacks, and can choose the wrong order."], "structure": {"cell": {"a": 5.983, "b": 11.591, "c": 3.608}, "sites": [["Pu", "4g", 0.1261, 0.1502, 0], ["Re", "4g", 0.1344, 0.4107, 0], ["B", "4h", 0.0247, 0.6916, 0.5], ["B", "4h", 0.1137, 0.5469, 0.5], ["B", "4h", 0.1369, 0.9683, 0.5], ["B", "4h", 0.2136, 0.8142, 0.5]], "relaxed_in": "r²SCAN", "starting_structure": "a calculated one from the Materials Project"}, "values": {"mean_charges_e": {"Pu": 1.51, "Re": 0.38, "B": -0.47}, "charges_of_unlike_sites_e": {"B1": -0.45, "B2": -0.51, "B3": -0.44, "B4": -0.49}, "mean_basin_volumes_Å3": {"Pu": 16.5, "Re": 14.1, "B": 8.0}}, "ground_state": {"method": "r²SCAN", "program": "our DFT code", "energy_above_hull_meV_per_atom": 0, "magnetic_order": "antiferromagnetic"}, "notes_on_the_results": {"notes": ["The remaining notes are on the crystal's structure and ground state.", "Spin–orbit coupling takes the ground state's density of states at the Fermi level from 0.26 to 0.41 per eV per atom."]}, "run_times": {"this_property": ["Our DFT code, r²SCAN single point with Bader charges (48 atoms, 192 k-points, spin-polarised): 3.7 min on 16 vCPUs (AMD EPYC)."]}}